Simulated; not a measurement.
{"formula": "Pr3Co3Ga", "space_group": "Cmcm", "property": "orbital make-up of the electronic states", "method": {"name": "r²SCAN, with Löwdin's projections of the states", "program": "our DFT code", "known_error": "In our tests on 61 crystals, our DFT code and VASP agreed within 0.05 eV on a centre and 1 point on a share nine times in ten, but another choice of orbitals often changes a share by 10 to 60% of itself, and typically moves a centre by 0.1 eV, or by 0.3 for an early metal's d and 0.7 for a metal's p."}, "notes": ["Our DFT code projects the states on free atoms' orbitals, made orthogonal by Löwdin's method, and our own script averages over energy, so counts and shares are approximate.", "A shell's centre is the mean energy of the middle 80% of its filled states, over all its element's atoms, and its marks are the means around their 10% and 90% points. Its count includes its share of the bonds, so a formally empty shell has one too.", "Energies are from the Fermi level, and states are counted down to −12 eV, or −17 for Pr 5d, Ga 4s and Ga 4p. A shell may have gaps between its marks, so its centre is a mean and needn't be a level. Weight in a distant band can pull a mark far out, and the centre too.", "Densities of states are of both spins, and are converged to about 5%, except beside narrow peaks and in dips. Those at the Fermi level are averaged over about 0.1 eV, so beside a steep edge they take in its tail.", "The rest of the states lies in shells that aren't named, such as most elements' outer s, or in no orbital, as between the atoms. Most metals' empty p shells aren't projected on, so their neighbours' counts and shares take in part of that weight.", "The d shell of Pr is wide enough to take in part of the neighbours' states, so its weight in the filled states and at the Fermi level can be too high.", "The remaining notes are on the crystal's structure and ground state.", "Pr is calculated as trivalent, with its 4f electrons held in the core, so their moment and levels are left out. Its PAW file is pslibrary's, regenerated with an added f projector that was set by agreement with VASP.", "r²SCAN puts the magnetic metals Cr, Fe and Co too low in energy beside many of their compounds, so one that has been made can seem unstable, most of all where that element is among its competing phases.", "r²SCAN can give a metal moments that are too large, or that the real one lacks, and can choose the wrong order."], "caution": "The crystal's structure or ground state is in some doubt; see the notes after the results.", "values": {"filled_shells": {"Pr 5d": {"electrons_per_atom": 2.3, "centre_eV": -1.84, "lower_mark_eV": -4.1, "upper_mark_eV": -0.4}, "Co 3d": {"electrons_per_atom": 7.8, "centre_eV": -2.15, "lower_mark_eV": -3.5, "upper_mark_eV": -0.8}, "Ga 4s": {"electrons_per_atom": 1.2, "centre_eV": -6.77, "lower_mark_eV": -7.6, "upper_mark_eV": -3.1}, "Ga 4p": {"electrons_per_atom": 2.4, "centre_eV": -2.37, "lower_mark_eV": -4.4, "upper_mark_eV": -0.5}}, "states_at_the_fermi_level_per_eV_per_atom": 0.66, "mean_states_per_eV_per_atom_in_ranges_from_the_fermi_level": {"−1.5 to 0 eV": 1.06, "−0.3 to 0 eV": 0.62, "0 to 0.3 eV": 0.72, "0 to 1.5 eV": 1.1}, "shares_at_the_fermi_level_percent": {"Pr 5d": 40, "Co 3d": 35, "Ga 4p": 11, "Ga 4s": 1, "the rest": 12}, "states_at_the_fermi_level_per_eV_per_atom_of_its_element": {"Pr 5d": 0.63, "Co 3d": 0.55, "Ga 4s": 0.039, "Ga 4p": 0.52}}, "structure": {"cell": {"a": 4.327, "b": 10.853, "c": 12.731}, "sites": [["Pr", "4c", 0, -0.024, 0.25], ["Pr", "8f", 0, 0.2649, 0.1069], ["Co", "4c", 0, 0.6517, 0.25], ["Co", "8f", 0, 0.4382, 0.5847], ["Ga", "4a", 0, 0, 0]], "relaxed_in": "r²SCAN", "starting_structure": "a calculated one from the Materials Project"}, "ground_state": {"method": "r²SCAN", "program": "our DFT code", "energy_above_hull_meV_per_atom": 79, "magnetic_order_without_4f_moments": "antiferromagnetic"}, "notes_on_the_results": {"notes": ["Within 1.5 eV of the Fermi level the density of states, per eV and atom and averaged over about 0.1 eV, is highest (1.47) at −0.90 eV. Within 1.5 eV of the Fermi level it is lowest (0.60) at −0.20 eV.", "The remaining notes are on the crystal's structure and ground state.", "The crystal's relaxation moved far from the starting structure."]}, "run_times": {"this_property": ["Our DFT code, r²SCAN single point with density of states (28 atoms, 96 k-points, 540-point k-mesh for the density of states, spin-polarised): 4.8 min on 16 vCPUs (AMD EPYC)."]}}